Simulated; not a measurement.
{"formula": "LiTaO3", "space_group": "Pnma", "property": "Raman spectrum", "method": {"name": "harmonic modes at Γ, from force constants, Born charges and Raman tensors by perturbation theory in r²SCAN, with Placzek's formula for a powder's areas at 532 nm and 300 K, off resonance", "program": "The DFT code, with our own scripts for the modes, their symmetries and their areas", "known_error": "In our tests on 40 insulators, half of 110 measured Raman lines were met within 1.4%, and nine in ten within 7%; none of those crystals had an imaginary mode at Γ."}, "notes": ["Strongest means of largest area. Widths aren't calculated, and a narrow line may stand taller.", "Only a few kinds of bond are examined in naming a mode's motion, so it may also stretch others.", "Wavevectors q are in the reciprocal axes of the conventional cell.", "The values leave out spin–orbit coupling.", "The remaining notes are on the crystal's structure and ground state.", "In a wide-gap oxide of Ti, V, Nb, Ta, Mo or W, the gap in r²SCAN is typically 0 to 15% below the measured edge of absorption, by our tests."], "caution": "Some of these results are doubtful; see the notes after them.", "structure": {"cell": {"a": 5.076, "b": 8.499, "c": 4.702}, "sites": [["Li", "4a", 0, 0, 0], ["Ta", "4c", 0.0564, 0.25, 0.4431], ["O", "4c", 0.3917, 0.25, 0.6924], ["O", "8d", 0.2022, 0.6023, 0.7068]], "relaxed_in": "r²SCAN", "starting_structure": "a calculated one from the Materials Project"}, "values": {"lines_allowed_by_symmetry": 24, "strongest_line_cm-1": null, "strongest_line_percent_of_area": null, "strongest_line_efficiency_1e-9_per_cm_per_sr": null, "total_efficiency_1e-9_per_cm_per_sr": null, "lines": [{"frequency_cm-1": 68, "symmetry": "Ag", "area_percent_of_strongest": null, "kinetic_energy_and_motion": "Ta 89%"}, {"frequency_cm-1": 83, "symmetry": "B1g", "area_percent_of_strongest": null, "kinetic_energy_and_motion": "Ta 83%, O 17%"}, {"frequency_cm-1": 90, "symmetry": "B2g", "area_percent_of_strongest": null, "kinetic_energy_and_motion": "Ta 88%"}, {"frequency_cm-1": 153, "symmetry": "B3g", "area_percent_of_strongest": null, "kinetic_energy_and_motion": "Ta 80%, O 20%"}, {"frequency_cm-1": 196, "symmetry": "Ag", "area_percent_of_strongest": null, "kinetic_energy_and_motion": "O 54%, Ta 46%"}, {"frequency_cm-1": 223, "symmetry": "B3g", "area_percent_of_strongest": null, "kinetic_energy_and_motion": "O 83%, Ta 17%"}, {"frequency_cm-1": 252, "symmetry": "Ag", "area_percent_of_strongest": null, "kinetic_energy_and_motion": "O 52%, Ta 48%"}, {"frequency_cm-1": 263, "symmetry": "B2g", "area_percent_of_strongest": null, "kinetic_energy_and_motion": "Ta 92%"}, {"frequency_cm-1": 268, "symmetry": "B1g", "area_percent_of_strongest": null, "kinetic_energy_and_motion": "O 100%"}, {"frequency_cm-1": 322, "symmetry": "B1g", "area_percent_of_strongest": null, "kinetic_energy_and_motion": "O 99%"}, {"frequency_cm-1": 328, "symmetry": "Ag", "area_percent_of_strongest": null, "kinetic_energy_and_motion": "O 96%"}, {"frequency_cm-1": 344, "symmetry": "Ag", "area_percent_of_strongest": null, "kinetic_energy_and_motion": "O 90%; stretches Ta–O"}, {"frequency_cm-1": 371, "symmetry": "B2g", "area_percent_of_strongest": null, "kinetic_energy_and_motion": "O 84%, Ta 16%"}, {"frequency_cm-1": 417, "symmetry": "B1g", "area_percent_of_strongest": null, "kinetic_energy_and_motion": "O 98%; stretches Ta–O"}, {"frequency_cm-1": 425, "symmetry": "B3g", "area_percent_of_strongest": null, "kinetic_energy_and_motion": "O 100%"}, {"frequency_cm-1": 448, "symmetry": "B3g", "area_percent_of_strongest": null, "kinetic_energy_and_motion": "O 99%; stretches Ta–O"}, {"frequency_cm-1": 532, "symmetry": "B2g", "area_percent_of_strongest": null, "kinetic_energy_and_motion": "O 99%"}, {"frequency_cm-1": 573, "symmetry": "B2g", "area_percent_of_strongest": null, "kinetic_energy_and_motion": "O 99%; stretches Ta–O"}, {"frequency_cm-1": 624, "symmetry": "Ag", "area_percent_of_strongest": null, "kinetic_energy_and_motion": "O 98%; stretches Ta–O"}, {"frequency_cm-1": 632, "symmetry": "B3g", "area_percent_of_strongest": null, "kinetic_energy_and_motion": "O 98%; stretches Ta–O"}, {"frequency_cm-1": 645, "symmetry": "B1g", "area_percent_of_strongest": null, "kinetic_energy_and_motion": "O 86%; stretches Ta–O"}, {"frequency_cm-1": 662, "symmetry": "B2g", "area_percent_of_strongest": null, "kinetic_energy_and_motion": "O 99%; stretches Ta–O"}, {"frequency_cm-1": 686, "symmetry": "Ag", "area_percent_of_strongest": null, "kinetic_energy_and_motion": "O 99%; stretches Ta–O"}, {"frequency_cm-1": 828, "symmetry": "B2g", "area_percent_of_strongest": null, "kinetic_energy_and_motion": "O 100%; stretches Ta–O"}], "optical_modes_by_where_symmetry_allows_them": {"Raman": "7Ag + 5B1g + 7B2g + 5B3g", "infrared": "9B1u + 7B2u + 9B3u", "neither Raman nor infrared": "8Au"}, "mean_electronic_permittivity": 4.56}, "measured": ["Measured on LiTaO3 (R3c): electronic permittivity 4.53 (single crystal, along c, 300 K, infrared reflectivity fit).", "Measured on LiTaO3 (R3c): electronic permittivity 4.73 (single crystal, at 500 nm, in the basal plane, square of index near 500 nm, not long-wavelength limit).", "Measured on LiTaO3 (R3c): electronic permittivity 4.497 (single crystal, in the basal plane, 300 K, polarized infrared reflectivity)."], "ground_state": {"method": "r²SCAN", "program": "dft", "energy_above_hull_meV_per_atom": 111, "magnetic_order": "none"}, "notes_on_the_results": {"notes": ["By the unsettled areas, the line of largest area, at 196 cm⁻¹ and of symmetry Ag, has an efficiency of 288 × 10⁻⁹ per cm and steradian, and 17% of the area of all the lines. Together, they have 1723 × 10⁻⁹ per cm and steradian.", "The line at 328 cm⁻¹ is 98% as strong as the strongest, so a small error could make them change places.", "No strongest line or area counts as a value, since the structure is unstable as calculated.", "In the vibration at 196 cm⁻¹, with the largest move of an atom taken as 0.1 Å, the first-order changes of length include −0.03 to +0.06 Å for Ta–O (1.91 to 2.08 Å long, and changing most at 2.08).", "For the three strongest lines by the unsettled areas, the sites with at least 15% of the kinetic energy are: Ta (46%), O1 (37%) and O2 (17%) in the Ag line at 196 cm⁻¹; O2 (89%) in the Ag line at 328 cm⁻¹; O2 (99%) in the Ag line at 686 cm⁻¹. An element's sites are numbered in the structure's order.", "An imaginary frequency means that in r²SCAN the crystal would distort along that vibration. Moving the atoms along the vibration at 47i cm⁻¹ would lower the space group to P2_12_12_1.", "The polar mode at 49 cm⁻¹ is so soft that a small error in the forces would move it far.", "An imaginary mode, Au at 47i cm⁻¹, isn't Raman-active, and so isn't among the lines.", "Its harmonic spectrum, by frozen waves, has a mode of 92i cm⁻¹ at q = (0, 0, 1/2), so the crystal may distort at 0 K, and all of this is for the undistorted structure.", "The remaining notes are on the crystal's structure and ground state.", "The crystal lies 111 meV per atom above another structure of this formula, a measured one (COD 2101846) in space group R3c."]}, "run_times": {"this_property": ["r²SCAN DFPT Γ-point phonons, permittivity and Born charges with their ground state (20 atoms, 48 k-points, 192-point k-mesh for the field's response in a reduced basis): 4.0 min on 16 vCPUs (AMD EPYC).", "r²SCAN DFPT Raman tensors and χ⁽²⁾ with their ground state (20 atoms, 24 k-points, 144-point k-mesh for the density and further k-points of its own for the field's response): 51 s on 16 vCPUs (AMD EPYC).", "Together these used 78 vCPU-minutes."]}}